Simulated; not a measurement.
{"material": "amorphous Si₉₀Y₁₀ oxynitride with 63% N", "family": "silicate glasses and oxynitrides", "design": {"base": "Si", "second": "Y", "second_percent": 10, "third": null, "third_percent": 0, "fourth": null, "fourth_percent": 0, "nitrogen": 63}, "nominal_atomic_percent": {"N": 37.63, "O": 22.1, "Si": 36.25, "Y": 4.03}, "method": "The learned potential PET-MAD-S 1.6 cooled 6 melts of about 101 atoms (starting temperature 3500 to 4200 K) at 77 to 93 K/ps, with its pressure corrected to DFT's, to 45% of their starting temperature, and then to 300 K in a few ps. r²SCAN+rVV10 then relaxed each glass's atoms and volume at 0 K. Springs kept the hot anions from pairing. So fast a quench leaves more disorder than a real glass has, and the composition may really crystallise or unmix. VASP then calculated the cells in r²SCAN+rVV10 at one k-point, without spin. A learned potential proposes how the ions follow a strain or a field, and directions in which it slides are pinned. That can leave one cell's modulus a fifth too high. The moduli are Voigt's averages, an upper bound. Neighbours are counted within 1.32 times the cation's usual distance to its three nearest anions, and their means are over the cations. The mean bond length averages each kind of bond's median. The formation energy is from the elements' crystals and molecules, with no correction. The electrons' responses are plain r²SCAN's. The spectrum is of independent electrons on a finer mesh, with the empty bands raised by HSE06's shift. Tauc's line is fitted where α is 30,000 to 200,000 per cm, and no gap is given where it ends well below the cells' lowest transitions. The index is at 633 nm, from ε∞ in a finite field, with that spectrum's dispersion.", "check_against_measurements": {"summary": "Against measurements on dense films and bulk glasses of oxides and oxynitrides, this method's mean error, and its root-mean-square error in a change, were: density 1% low and 5% (45 cases); Young's modulus 18% low and 21% (29 cases); index 1% high and 3% (34 cases); dielectric constant κ 3% low and 37% (76 cases); Tauc gap 13% low and 23% (31 cases, and 1 with no value). Over amorphous materials of all sorts, they were 1% high and 2% for 50 bond lengths, and 1% high and 13% for 53 coordination numbers. No formation energy or thermal conductivity was compared.", "properties": {"density": {"bar": "met", "least_change_taken_as_resolved": "12%"}, "Young's modulus": {"bar": "missed, with an error in a change of 21% (23% among films), against a bar of 11% and 64% for predicting no change", "least_change_taken_as_resolved": "26%"}, "refractive index": {"bar": "missed, with an error in a change of 4.1% among films, against a bar of 3.5% and 19% for predicting no change", "least_change_taken_as_resolved": "7%"}, "dielectric constant κ": {"bar": "missed, with an error in a change of 37% (45% among films), against a bar of 15% and 90% for predicting no change", "least_change_taken_as_resolved": "45%"}, "Tauc gap": {"bar": "missed, with an error in a change of 23%, against a bar of 9% and 39% for predicting no change", "least_change_taken_as_resolved": "26%"}, "mean bond length": {"bar": "missed, with an error in a change of 2.7% among films, against a bar of 2% and 22% for predicting no change", "least_change_taken_as_resolved": "4%"}, "mean coordination number": {"bar": "missed, with an error in a change of 13% (15% among films), against a bar of 10% and 69% for predicting no change", "least_change_taken_as_resolved": "17%"}}}, "density_g_per_cm3": {"mean": 3.036, "standard_error": 0.046, "cells": 6}, "youngs_modulus_gpa": {"mean": 158.89, "standard_error": 6.34, "cells": 6}, "refractive_index": {"mean": 1.872, "standard_error": 0.013, "cells": 4}, "static_dielectric_constant": {"mean": 7.755, "standard_error": 0.38, "cells": 4}, "tauc_gap_ev": {"mean": 4.537, "standard_error": 0.116, "cells": 4}, "mean_coordination": {"mean": 4.184, "standard_error": 0.027, "cells": 6}, "mean_bond_length_angstrom": {"mean": 1.798, "standard_error": 0.003, "cells": 6}, "formation_energy_ev_per_atom": {"mean": -1.772, "standard_error": 0.014, "cells": 6}, "neighbours": {"N": {"Si": {"number": 2.728, "median_distance_angstrom": 1.731}, "Y": {"number": 0.386, "median_distance_angstrom": 2.374}}, "O": {"Si": {"number": 1.91, "median_distance_angstrom": 1.643}, "Y": {"number": 0.41, "median_distance_angstrom": 2.354}}, "Si": {"N": {"number": 2.827, "median_distance_angstrom": 1.731}, "O": {"number": 1.164, "median_distance_angstrom": 1.643}}, "Y": {"N": {"number": 3.667, "median_distance_angstrom": 2.374}, "O": {"number": 2.292, "median_distance_angstrom": 2.354}}}, "spectrum": {"note": "Near and below the gap it includes the defect states that so fast a quench leaves.", "photon_energy_ev": [3.5, 4.0, 4.5, 5.0, 5.5, 6.0, 6.5, 7.0, 7.5], "epsilon_2": [0.001, 0.021, 0.046, 0.129, 0.351, 0.668, 1.092, 1.564, 1.96]}, "notes_on_the_results": {"remarks": ["HSE06's highest filled and lowest empty levels at Γ, which may be a defect's, lie 3.67, 3.51, 4.25, 4.32 eV apart in the cells. It puts the six levels on each side of the gap 0.96 eV further apart, on average, than r²SCAN does.", "Tauc's line is fitted to the cells' mean r²SCAN spectrum of independent electrons, raised by that much, where α is 30,000 to 200,000 cm⁻¹. α first reaches 10,000 cm⁻¹ at 4.65 eV and 100,000 cm⁻¹ at 6.10 eV.", "The cells' own indices are 1.833, 1.879, 1.883, 1.894, and those cells' mean density is 3.032 g/cm³."]}, "run_times": ["melt and quench on the learned potential PET-MAD-S 1.6, 6 runs (99 to 102 atoms): 4,426 to 4,807 s each on 4 vCPUs (AMD EPYC).", "r²SCAN+rVV10 relaxation in VASP, 6 runs (99 to 102 atoms): 264 to 382 s each on 16 vCPUs (AMD EPYC, Intel Xeon).", "r²SCAN response to a field in VASP, 4 runs (99 to 102 atoms): 745 to 1,126 s each on 16 vCPUs (AMD EPYC, Intel Xeon).", "r²SCAN+rVV10 force constants in VASP, 4 runs (99 to 102 atoms): 388 to 650 s each on 16 vCPUs (AMD EPYC, Intel Xeon).", "r²SCAN+rVV10 elastic constants in VASP, 6 runs (99 to 102 atoms): 512 to 782 s each on 16 vCPUs (AMD EPYC, Intel Xeon).", "HSE06 levels in VASP, 4 runs (99 to 102 atoms): 119 to 209 s each on 16 vCPUs (AMD EPYC).", "r²SCAN optical spectrum in VASP, 4 runs (99 to 102 atoms): 535 to 848 s each on 16 vCPUs (AMD EPYC, Intel Xeon)."]}